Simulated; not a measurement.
{"material": "amorphous Al₀.₇La₀.₃O₁.₅ on GaN", "family": "amorphous insulators on GaN and silicon carbide", "design": {"channel": "GaN", "host": "Al", "guest": "La", "share": 0.3, "nitrogen": 0}, "what": "one periodic stack of amorphous Al₀.₇La₀.₃O₁.₅ and GaN(0001), with two interfaces", "formula": "Al32Ga120La14H18N120O78", "method": "Quenched from the melt with the learned potential PET-MAD, and partly relaxed in r²SCAN with the channel's inner planes held. The barriers use this stack's line-up, HSE06 edges for the channel, and dielectric-dependent PBE0 edges for the vibrating glass. The channel is two mirrored halves, whose backs are capped with hydrogen and face each other across a gap.", "check_against_measurements": {"summary": "Barriers for holes were compared with 18 photoemission values from three groups, mostly of simple oxides on GaN. A change of insulator within one group's values was 0.63 eV off, against 1.03 eV for predicting no change, but among the metal oxides alone it was hardly better than predicting no change. Barriers for electrons failed the same check (1.6 eV off, no better than no change), and oxynitrides, the interface's own dipole and the other properties are unchecked.", "properties": {"barrier for holes": {"bar": "missed, with an error in a change of 0.63 eV, where 0.5 was allowed and predicting no change gives 1.03", "least_change_taken_as_resolved": "0.65 eV"}}, "failed": {"barrier for electrons": "an error in a change of 1.63 eV, against a bar of 0.50 and 1.60 for predicting no change"}}, "known_limit": "Against 12 measured cases on GaN and SiC, ten of this method's conduction edges were within about 0.8 eV, as often high as low. MgO's was about 3 eV too low, and that of an oxide of Al and Ti 1.5 eV too high. So a change in the barrier for electrons between insulators was no better than predicting none.", "caveats": ["By our own rule, a cell is partly crystallised if its cations' strongest Bragg peak is over half a perfect crystal's. Glassy ones have 0.15 to 0.4 of it, and some lie between.", "The hybrid's gaps of these glasses can miss those of real films by about 2 eV either way. Silica's is 9.9 eV against a measured 8.9 (Afanas'ev and Stesmans, 2000), and MgO's barriers on GaN are 2.3 eV for holes and 0.1 for electrons, against a measured 1.2 and 2.8 (Supardan and colleagues, 2019)."], "against_photoemission": "This very pair wasn't compared. In the check's Al₂O₃ on GaN, the insulator's conduction edge over the channel's valence edge is 0.13 eV above the median of 3 series of measurements (whose values span 0.8 eV), and the barrier for holes is within 0.1 eV of the median of 2 series of measurements (whose values span 0.8 eV). This design may miss by another amount.", "quench_ps": 13.8, "partly_crystallised": false, "strongest_bragg_peak_of_the_cations": 0.212, "barriers_ev": {"electrons": 2.536, "holes": 0.795}, "r2scan_gap_at_one_k_point_ev": 2.171, "largest_force_left_ev_angstrom": 0.115, "structure_from_learned_potential": {"lattice_angstrom": [[9.567, 5.524, 0.0], [-9.567, 5.524, 0.0], [0.0, 0.0, 46.266]], "sites_fractional": [["Ga", 0.0023, 0.5053, 0.6067], ["Ga", 0.1684, 0.8407, 0.605], ["Ga", 0.0021, 0.0025, 0.6066], ["Ga", 0.1682, 0.3344, 0.6063], ["Ga", 0.3314, 0.6694, 0.6057], ["Ga", 0.3407, 0.17, 0.6068], ["Ga", 0.501, 0.5024, 0.6037], ["Ga", 0.6732, 0.8343, 0.6061], ["Ga", 0.5045, 0.0048, 0.608], ["Ga", 0.6715, 0.3399, 0.6039], ["Ga", 0.8358, 0.6686, 0.6044], ["Ga", 0.8362, 0.1678, 0.608], ["N", 0.1672, 0.6715, 0.5918], ["N", 0.3387, 0.0055, 0.5927], ["N", 0.1719, 0.1675, 0.5935], ["N", 0.3305, 0.5022, 0.592], ["N", 0.5042, 0.8364, 0.5942], ["N", 0.5006, 0.3342, 0.5915], ["N", 0.668, 0.6673, 0.5912], ["N", 0.8366, 0.0034, 0.5927], ["N", 0.6728, 0.1702, 0.5928], ["N", 0.8381, 0.5039, 0.5914], ["N", 0.0017, 0.8386, 0.5917], ["N", 0.0019, 0.3363, 0.5939], ["Ga", 0.1665, 0.667, 0.55], ["Ga", 0.3345, 0.001, 0.5503], ["Ga", 0.1675, 0.1664, 0.5506], ["Ga", 0.3323, 0.5002, 0.5499], ["Ga", 0.5008, 0.8341, 0.5509], ["Ga", 0.4996, 0.3328, 0.5496], ["Ga", 0.667, 0.667, 0.5495], ["Ga", 0.8338, 0.0007, 0.5504], ["Ga", 0.6678, 0.1665, 0.5506], ["Ga", 0.8344, 0.5007, 0.5496], ["Ga", 0.0004, 0.8343, 0.5498], ["Ga", 0.9999, 0.3336, 0.5509], ["N", 0.0, 0.5, 0.5365], ["N", 0.1667, 0.8333, 0.5365], ["N", 0.0, 0.0, 0.5365], ["N", 0.1667, 0.3333, 0.5365], ["N", 0.3333, 0.6667, 0.5365], ["N", 0.3333, 0.1667, 0.5365], ["N", 0.5, 0.5, 0.5365], ["N", 0.6667, 0.8333, 0.5365], ["N", 0.5, 0.0, 0.5365], ["N", 0.6667, 0.3333, 0.5365], ["N", 0.8333, 0.6667, 0.5365], ["N", 0.8333, 0.1667, 0.5365], ["Ga", 0.0, 0.5, 0.4942], ["Ga", 0.1667, 0.8333, 0.4942], ["Ga", 0.0, 0.0, 0.4942], ["Ga", 0.1667, 0.3333, 0.4942], ["Ga", 0.3333, 0.6667, 0.4942], ["Ga", 0.3333, 0.1667, 0.4942], ["Ga", 0.5, 0.5, 0.4942], ["Ga", 0.6667, 0.8333, 0.4942], ["Ga", 0.5, 0.0, 0.4942], ["Ga", 0.6667, 0.3333, 0.4942], ["Ga", 0.8333, 0.6667, 0.4942], ["Ga", 0.8333, 0.1667, 0.4942], ["N", 0.1667, 0.6667, 0.4803], ["N", 0.3333, 1.0, 0.4803], ["N", 0.1667, 0.1667, 0.4803], ["N", 0.3333, 0.5, 0.4803], ["N", 0.5, 0.8333, 0.4803], ["N", 0.5, 0.3333, 0.4803], ["N", 0.6667, 0.6667, 0.4803], ["N", 0.8333, 1.0, 0.4803], ["N", 0.6667, 0.1667, 0.4803], ["N", 0.8333, 0.5, 0.4803], ["N", 0.0, 0.8333, 0.4803], ["N", 1.0, 0.3333, 0.4803], ["Ga", 0.1667, 0.6667, 0.438], ["Ga", 0.3333, 1.0, 0.438], ["Ga", 0.1667, 0.1667, 0.438], ["Ga", 0.3333, 0.5, 0.438], ["Ga", 0.5, 0.8333, 0.438], ["Ga", 0.5, 0.3333, 0.438], ["Ga", 0.6667, 0.6667, 0.438], ["Ga", 0.8333, 1.0, 0.438], ["Ga", 0.6667, 0.1667, 0.438], ["Ga", 0.8333, 0.5, 0.438], ["Ga", 0.0, 0.8333, 0.438], ["Ga", 1.0, 0.3333, 0.438], ["N", 0.0, 0.5, 0.4242], ["N", 0.1667, 0.8333, 0.4242], ["N", 0.0, 0.0, 0.4242], ["N", 0.1667, 0.3333, 0.4242], ["N", 0.3333, 0.6667, 0.4242], ["N", 0.3333, 0.1667, 0.4242], ["N", 0.5, 0.5, 0.4242], ["N", 0.6667, 0.8333, 0.4242], ["N", 0.5, 0.0, 0.4242], ["N", 0.6667, 0.3333, 0.4242], ["N", 0.8333, 0.6667, 0.4242], ["N", 0.8333, 0.1667, 0.4242], ["Ga", 0.0, 0.5, 0.3819], ["Ga", 0.1667, 0.8333, 0.3819], ["Ga", 0.0, 0.0, 0.3819], ["Ga", 0.1667, 0.3333, 0.3819], ["Ga", 0.3333, 0.6667, 0.3819], ["Ga", 0.3333, 0.1667, 0.3819], ["Ga", 0.5, 0.5, 0.3819], ["Ga", 0.6667, 0.8333, 0.3819], ["Ga", 0.5, 0.0, 0.3819], ["Ga", 0.6667, 0.3333, 0.3819], ["Ga", 0.8333, 0.6667, 0.3819], ["Ga", 0.8333, 0.1667, 0.3819], ["N", 0.1667, 0.6667, 0.3681], ["N", 0.3333, 1.0, 0.3681], ["N", 0.1667, 0.1667, 0.3681], ["N", 0.3333, 0.5, 0.3681], ["N", 0.5, 0.8333, 0.3681], ["N", 0.5, 0.3333, 0.3681], ["N", 0.6667, 0.6667, 0.3681], ["N", 0.8333, 1.0, 0.3681], ["N", 0.6667, 0.1667, 0.3681], ["N", 0.8333, 0.5, 0.3681], ["N", 0.0, 0.8333, 0.3681], ["N", 1.0, 0.3333, 0.3681], ["H", 0.3333, 1.0, 0.346], ["H", 0.1667, 0.1667, 0.346], ["H", 0.3333, 0.5, 0.346], ["H", 0.5, 0.8333, 0.346], ["H", 0.6667, 0.6667, 0.346], ["H", 0.6667, 0.1667, 0.346], ["H", 0.8333, 0.5, 0.346], ["H", 0.0, 0.8333, 0.346], ["H", 1.0, 0.3333, 0.346], ["Ga", 0.0028, 0.4989, 0.0024], ["Ga", 0.1635, 0.8346, 0.0005], ["Ga", 0.996, 0.9967, 0.9971], ["Ga", 0.1699, 0.3302, 0.0001], ["Ga", 0.333, 0.6698, 0.0008], ["Ga", 0.3311, 0.1665, 0.0002], ["Ga", 0.4977, 0.4974, 0.0009], ["Ga", 0.6627, 0.8299, 0.0007], ["Ga", 0.4971, 0.0077, 0.0007], ["Ga", 0.6655, 0.3328, 0.0032], ["Ga", 0.8356, 0.6632, 0.0025], ["Ga", 0.8275, 0.1613, 0.9982], ["N", 0.1671, 0.6676, 0.0147], ["N", 0.3292, 0.0, 0.0142], ["N", 0.1625, 0.1606, 0.0139], ["N", 0.3338, 0.5031, 0.0137], ["N", 0.4993, 0.8384, 0.0131], ["N", 0.4984, 0.3332, 0.015], ["N", 0.6665, 0.6641, 0.014], ["N", 0.8296, 0.9968, 0.0129], ["N", 0.6682, 0.1673, 0.0149], ["N", 0.8355, 0.4977, 0.0154], ["N", 0.997, 0.8332, 0.014], ["N", 0.9988, 0.3278, 0.0124], ["Ga", 0.1671, 0.6673, 0.0566], ["Ga", 0.3328, 0.0002, 0.0563], ["Ga", 0.1658, 0.165, 0.0558], ["Ga", 0.3333, 0.5003, 0.0562], ["Ga", 0.5002, 0.8344, 0.056], ["Ga", 0.4993, 0.3331, 0.0568], ["Ga", 0.6665, 0.6663, 0.0564], ["Ga", 0.8338, 0.9999, 0.0554], ["Ga", 0.6676, 0.1664, 0.0566], ["Ga", 0.8337, 0.4998, 0.0572], ["Ga", 0.0001, 0.8345, 0.0561], ["Ga", 0.9996, 0.3316, 0.0556], ["N", 0.0, 0.5, 0.07], ["N", 0.1667, 0.8333, 0.07], ["N", 0.0, 0.0, 0.07], ["N", 0.1667, 0.3333, 0.07], ["N", 0.3333, 0.6667, 0.07], ["N", 0.3333, 0.1667, 0.07], ["N", 0.5, 0.5, 0.07], ["N", 0.6667, 0.8333, 0.07], ["N", 0.5, 0.0, 0.07], ["N", 0.6667, 0.3333, 0.07], ["N", 0.8333, 0.6667, 0.07], ["N", 0.8333, 0.1667, 0.07], ["Ga", 0.0, 0.5, 0.1123], ["Ga", 0.1667, 0.8333, 0.1123], ["Ga", 0.0, 0.0, 0.1123], ["Ga", 0.1667, 0.3333, 0.1123], ["Ga", 0.3333, 0.6667, 0.1123], ["Ga", 0.3333, 0.1667, 0.1123], ["Ga", 0.5, 0.5, 0.1123], ["Ga", 0.6667, 0.8333, 0.1123], ["Ga", 0.5, 0.0, 0.1123], ["Ga", 0.6667, 0.3333, 0.1123], ["Ga", 0.8333, 0.6667, 0.1123], ["Ga", 0.8333, 0.1667, 0.1123], ["N", 0.1667, 0.6667, 0.1261], ["N", 0.3333, 1.0, 0.1261], ["N", 0.1667, 0.1667, 0.1261], ["N", 0.3333, 0.5, 0.1261], ["N", 0.5, 0.8333, 0.1261], ["N", 0.5, 0.3333, 0.1261], ["N", 0.6667, 0.6667, 0.1261], ["N", 0.8333, 1.0, 0.1261], ["N", 0.6667, 0.1667, 0.1261], ["N", 0.8333, 0.5, 0.1261], ["N", 0.0, 0.8333, 0.1261], ["N", 1.0, 0.3333, 0.1261], ["Ga", 0.1667, 0.6667, 0.1684], ["Ga", 0.3333, 1.0, 0.1684], ["Ga", 0.1667, 0.1667, 0.1684], ["Ga", 0.3333, 0.5, 0.1684], ["Ga", 0.5, 0.8333, 0.1684], ["Ga", 0.5, 0.3333, 0.1684], ["Ga", 0.6667, 0.6667, 0.1684], ["Ga", 0.8333, 1.0, 0.1684], ["Ga", 0.6667, 0.1667, 0.1684], ["Ga", 0.8333, 0.5, 0.1684], ["Ga", 0.0, 0.8333, 0.1684], ["Ga", 1.0, 0.3333, 0.1684], ["N", 0.0, 0.5, 0.1822], ["N", 0.1667, 0.8333, 0.1822], ["N", 0.0, 0.0, 0.1822], ["N", 0.1667, 0.3333, 0.1822], ["N", 0.3333, 0.6667, 0.1822], ["N", 0.3333, 0.1667, 0.1822], ["N", 0.5, 0.5, 0.1822], ["N", 0.6667, 0.8333, 0.1822], ["N", 0.5, 0.0, 0.1822], ["N", 0.6667, 0.3333, 0.1822], ["N", 0.8333, 0.6667, 0.1822], ["N", 0.8333, 0.1667, 0.1822], ["Ga", 0.0, 0.5, 0.2245], ["Ga", 0.1667, 0.8333, 0.2245], ["Ga", 0.0, 0.0, 0.2245], ["Ga", 0.1667, 0.3333, 0.2245], ["Ga", 0.3333, 0.6667, 0.2245], ["Ga", 0.3333, 0.1667, 0.2245], ["Ga", 0.5, 0.5, 0.2245], ["Ga", 0.6667, 0.8333, 0.2245], ["Ga", 0.5, 0.0, 0.2245], ["Ga", 0.6667, 0.3333, 0.2245], ["Ga", 0.8333, 0.6667, 0.2245], ["Ga", 0.8333, 0.1667, 0.2245], ["N", 0.1667, 0.6667, 0.2384], ["N", 0.3333, 1.0, 0.2384], ["N", 0.1667, 0.1667, 0.2384], ["N", 0.3333, 0.5, 0.2384], ["N", 0.5, 0.8333, 0.2384], ["N", 0.5, 0.3333, 0.2384], ["N", 0.6667, 0.6667, 0.2384], ["N", 0.8333, 1.0, 0.2384], ["N", 0.6667, 0.1667, 0.2384], ["N", 0.8333, 0.5, 0.2384], ["N", 0.0, 0.8333, 0.2384], ["N", 1.0, 0.3333, 0.2384], ["H", 0.3333, 1.0, 0.2604], ["H", 0.1667, 0.1667, 0.2604], ["H", 0.3333, 0.5, 0.2604], ["H", 0.5, 0.8333, 0.2604], ["H", 0.6667, 0.6667, 0.2604], ["H", 0.6667, 0.1667, 0.2604], ["H", 0.8333, 0.5, 0.2604], ["H", 0.0, 0.8333, 0.2604], ["H", 1.0, 0.3333, 0.2604], ["Al", 0.8497, 0.8289, 0.6598], ["O", 0.5384, 0.9508, 0.8083], ["O", 0.0958, 0.0498, 0.9019], ["O", 0.1343, 0.9854, 0.741], ["La", 0.4941, 0.6804, 0.673], ["O", 0.1009, 0.1407, 0.7875], ["O", 0.4839, 0.1311, 0.776], ["O", 0.805, 0.1381, 0.9579], ["O", 0.5119, 0.0629, 0.9624], ["O", 0.428, 0.654, 0.9075], ["La", 0.0196, 0.1813, 0.9275], ["Al", 0.1668, 0.6924, 0.6573], ["O", 0.9225, 0.705, 0.8738], ["O", 0.1335, 0.6904, 0.911], ["Al", 0.6434, 0.0678, 0.9398], ["O", 0.2306, 0.524, 0.8636], ["Al", 0.1804, 0.8846, 0.7617], ["O", 0.4798, 0.298, 0.728], ["Al", 0.4796, 0.4496, 0.7185], ["O", 0.6189, 0.7698, 0.9618], ["O", 0.1742, 0.8463, 0.6445], ["O", 0.8454, 0.4102, 0.779], ["O", 0.515, 0.7296, 0.8399], ["Al", 0.4484, 0.9454, 0.7736], ["O", 0.1239, 0.993, 0.8358], ["Al", 0.6673, 0.6471, 0.9485], ["O", 0.1695, 0.2971, 0.6465], ["O", 0.0641, 0.7037, 0.7542], ["O", 0.2626, 0.9144, 0.7945], ["O", 0.6791, 0.3464, 0.963], ["Al", 0.3714, 0.618, 0.7481], ["O", 0.9048, 0.4605, 0.7206], ["Al", 0.7611, 0.2723, 0.8895], ["O", 0.6339, 0.59, 0.7026], ["La", 0.6252, 0.2114, 0.8201], ["Al", 0.9021, 0.5842, 0.7687], ["O", 0.6069, 0.0141, 0.7501], ["O", 0.0925, 0.1244, 0.6964], ["O", 0.1602, 0.2613, 0.8447], ["Al", 0.4984, 0.5621, 0.8362], ["O", 0.9849, 0.2901, 0.7569], ["O", 0.4697, 0.4907, 0.6423], ["O", 0.7614, 0.863, 0.7386], ["Al", 0.3582, 0.3438, 0.9421], ["O", 0.4147, 0.4872, 0.75], ["O", 0.476, 0.7369, 0.7203], ["Al", 0.2101, 0.43, 0.8308], ["O", 0.8993, 0.028, 0.8405], ["O", 0.8496, 0.2212, 0.8172], ["O", 0.863, 0.1633, 0.6482], ["Al", 0.5452, 0.1997, 0.6598], ["O", 0.6267, 0.1824, 0.9158], ["Al", 0.3397, 0.3433, 0.6602], ["O", 0.3236, 0.6919, 0.9599], ["O", 0.2407, 0.8119, 0.8531], ["Al", 0.1618, 0.6768, 0.947], ["O", 0.8133, 0.6281, 0.9618], ["La", 0.9806, 0.077, 0.7433], ["La", 0.2935, 0.1942, 0.8756], ["Al", 0.068, 0.1112, 0.8241], ["O", 0.4117, 0.7396, 0.776], ["O", 0.6632, 0.5775, 0.8351], ["O", 0.1435, 0.7221, 0.6934], ["O", 0.8804, 0.6618, 0.8006], ["Al", 0.4802, 0.7534, 0.9381], ["O", 0.6587, 0.7314, 0.7941], ["Al", 0.5247, 0.2218, 0.9424], ["O", 0.6707, 0.0879, 0.8629], ["O", 0.8352, 0.4439, 0.9116], ["O", 0.1931, 0.5476, 0.7325], ["O", 0.6675, 0.3569, 0.6432], ["Al", 0.3317, 0.501, 0.8894], ["O", 0.769, 0.6063, 0.7516], ["Al", 0.7684, 0.1473, 0.6811], ["La", 0.1642, 0.9687, 0.6893], ["La", 0.053, 0.5909, 0.8666], ["O", 0.9898, 0.997, 0.6479], ["O", 0.4045, 0.1008, 0.8453], ["O", 0.3098, 0.6754, 0.6458], ["La", 0.8704, 0.8021, 0.8366], ["O", 0.518, 0.0426, 0.6464], ["O", 0.8969, 0.8001, 0.6954], ["Al", 0.0196, 0.1759, 0.6678], ["O", 0.3684, 0.2027, 0.9613], ["Al", 0.8368, 0.4798, 0.9479], ["O", 0.7364, 0.6941, 0.9146], ["O", 0.8466, 0.6838, 0.6437], ["Al", 0.1835, 0.702, 0.7285], ["O", 0.3738, 0.1984, 0.6528], ["O", 0.0051, 0.5219, 0.9618], ["O", 0.6953, 0.9797, 0.6942], ["Al", 0.5425, 0.7923, 0.8032], ["O", 0.2017, 0.3234, 0.9618], ["La", 0.3659, 0.2796, 0.7768], ["O", 0.7399, 0.3615, 0.8601], ["O", 0.6654, 0.227, 0.6892], ["Al", 0.844, 0.1448, 0.8511], ["Al", 0.0152, 0.3913, 0.7254], ["O", 0.3135, 0.8716, 0.7415], ["O", 0.9491, 0.2532, 0.6975], ["Al", 0.6287, 0.9012, 0.7276], ["Al", 0.2567, 0.948, 0.8311], ["O", 0.5888, 0.405, 0.7901], ["La", 0.675, 0.5057, 0.8838], ["O", 0.4423, 0.4623, 0.8685], ["O", 0.9091, 0.2464, 0.8847], ["O", 0.9813, 0.9863, 0.9579], ["La", 0.8302, 0.5178, 0.6783], ["O", 0.5043, 0.4978, 0.9595], ["O", 0.1472, 0.816, 0.9614], ["O", 0.0967, 0.4636, 0.8115], ["O", 0.3636, 0.4636, 0.812], ["O", 0.4766, 0.3133, 0.9162], ["Al", 0.7687, 0.7195, 0.7245], ["Al", 0.6926, 0.5895, 0.7923], ["La", 0.6563, 0.2592, 0.7428], ["O", 0.0126, 0.5379, 0.6464], ["O", 0.3569, 0.4266, 0.6924], ["O", 0.2582, 0.3488, 0.9106], ["La", 0.4688, 0.873, 0.8693], ["Al", 0.9547, 0.3462, 0.7914], ["O", 0.5634, 0.9138, 0.9209], ["La", 0.9997, 0.8311, 0.921], ["O", 0.6959, 0.8179, 0.6457]]}, "structure_after_r2scan": {"lattice_angstrom": [[9.567, 5.524, 0.0], [-9.567, 5.524, 0.0], [0.0, 0.0, 46.266]], "sites_fractional": [["Ga", 0.0009, 0.5043, 0.6065], ["Ga", 0.168, 0.8406, 0.6052], ["Ga", 0.0013, 0.0018, 0.6069], ["Ga", 0.1677, 0.3341, 0.6063], ["Ga", 0.33, 0.6686, 0.6058], ["Ga", 0.3402, 0.1696, 0.6074], ["Ga", 0.5004, 0.5018, 0.6041], ["Ga", 0.6722, 0.834, 0.6066], ["Ga", 0.5037, 0.0045, 0.6078], ["Ga", 0.6707, 0.3396, 0.6042], ["Ga", 0.8354, 0.6685, 0.6049], ["Ga", 0.8353, 0.1672, 0.6081], ["N", 0.1664, 0.6712, 0.5917], ["N", 0.3381, 0.0054, 0.5926], ["N", 0.1712, 0.167, 0.5936], ["N", 0.3299, 0.502, 0.5919], ["N", 0.5033, 0.8358, 0.5942], ["N", 0.4999, 0.3336, 0.5916], ["N", 0.6674, 0.6671, 0.5914], ["N", 0.836, 0.003, 0.5927], ["N", 0.6726, 0.1704, 0.5928], ["N", 0.837, 0.5038, 0.5914], ["N", 0.0013, 0.8384, 0.5917], ["N", 0.0013, 0.3355, 0.5938], ["Ga", 0.1664, 0.6671, 0.5501], ["Ga", 0.3344, 0.0012, 0.5505], ["Ga", 0.1675, 0.1662, 0.5508], ["Ga", 0.3322, 0.5003, 0.5501], ["Ga", 0.5008, 0.834, 0.5511], ["Ga", 0.4994, 0.3327, 0.5498], ["Ga", 0.6669, 0.667, 0.5499], ["Ga", 0.8337, 0.0006, 0.5507], ["Ga", 0.6679, 0.1667, 0.5507], ["Ga", 0.8342, 0.5008, 0.5498], ["Ga", 0.0003, 0.8343, 0.5501], ["Ga", 0.9998, 0.3335, 0.551], ["N", 0.0, 0.5, 0.5365], ["N", 0.1667, 0.8333, 0.5365], ["N", 0.0, 0.0, 0.5365], ["N", 0.1667, 0.3333, 0.5365], ["N", 0.3333, 0.6667, 0.5365], ["N", 0.3333, 0.1667, 0.5365], ["N", 0.5, 0.5, 0.5365], ["N", 0.6667, 0.8333, 0.5365], ["N", 0.5, 0.0, 0.5365], ["N", 0.6667, 0.3333, 0.5365], ["N", 0.8333, 0.6667, 0.5365], ["N", 0.8333, 0.1667, 0.5365], ["Ga", 0.0, 0.5, 0.4942], ["Ga", 0.1667, 0.8333, 0.4942], ["Ga", 0.0, 0.0, 0.4942], ["Ga", 0.1667, 0.3333, 0.4942], ["Ga", 0.3333, 0.6667, 0.4942], ["Ga", 0.3333, 0.1667, 0.4942], ["Ga", 0.5, 0.5, 0.4942], ["Ga", 0.6667, 0.8333, 0.4942], ["Ga", 0.5, 0.0, 0.4942], ["Ga", 0.6667, 0.3333, 0.4942], ["Ga", 0.8333, 0.6667, 0.4942], ["Ga", 0.8333, 0.1667, 0.4942], ["N", 0.1667, 0.6667, 0.4803], ["N", 0.3333, 1.0, 0.4803], ["N", 0.1667, 0.1667, 0.4803], ["N", 0.3333, 0.5, 0.4803], ["N", 0.5, 0.8333, 0.4803], ["N", 0.5, 0.3333, 0.4803], ["N", 0.6667, 0.6667, 0.4803], ["N", 0.8333, 1.0, 0.4803], ["N", 0.6667, 0.1667, 0.4803], ["N", 0.8333, 0.5, 0.4803], ["N", 0.0, 0.8333, 0.4803], ["N", 1.0, 0.3333, 0.4803], ["Ga", 0.1667, 0.6667, 0.438], ["Ga", 0.3333, 1.0, 0.438], ["Ga", 0.1667, 0.1667, 0.438], ["Ga", 0.3333, 0.5, 0.438], ["Ga", 0.5, 0.8333, 0.438], ["Ga", 0.5, 0.3333, 0.438], ["Ga", 0.6667, 0.6667, 0.438], ["Ga", 0.8333, 1.0, 0.438], ["Ga", 0.6667, 0.1667, 0.438], ["Ga", 0.8333, 0.5, 0.438], ["Ga", 0.0, 0.8333, 0.438], ["Ga", 1.0, 0.3333, 0.438], ["N", 0.0, 0.5, 0.4242], ["N", 0.1667, 0.8333, 0.4242], ["N", 0.0, 0.0, 0.4242], ["N", 0.1667, 0.3333, 0.4242], ["N", 0.3333, 0.6667, 0.4242], ["N", 0.3333, 0.1667, 0.4242], ["N", 0.5, 0.5, 0.4242], ["N", 0.6667, 0.8333, 0.4242], ["N", 0.5, 0.0, 0.4242], ["N", 0.6667, 0.3333, 0.4242], ["N", 0.8333, 0.6667, 0.4242], ["N", 0.8333, 0.1667, 0.4242], ["Ga", 0.0, 0.5, 0.3819], ["Ga", 0.1667, 0.8333, 0.3819], ["Ga", 0.0, 0.0, 0.3819], ["Ga", 0.1667, 0.3333, 0.3819], ["Ga", 0.3333, 0.6667, 0.3819], ["Ga", 0.3333, 0.1667, 0.3819], ["Ga", 0.5, 0.5, 0.3819], ["Ga", 0.6667, 0.8333, 0.3819], ["Ga", 0.5, 0.0, 0.3819], ["Ga", 0.6667, 0.3333, 0.3819], ["Ga", 0.8333, 0.6667, 0.3819], ["Ga", 0.8333, 0.1667, 0.3819], ["N", 0.1667, 0.6667, 0.3681], ["N", 0.3333, 1.0, 0.3681], ["N", 0.1667, 0.1667, 0.3681], ["N", 0.3333, 0.5, 0.3681], ["N", 0.5, 0.8333, 0.3681], ["N", 0.5, 0.3333, 0.3681], ["N", 0.6667, 0.6667, 0.3681], ["N", 0.8333, 1.0, 0.3681], ["N", 0.6667, 0.1667, 0.3681], ["N", 0.8333, 0.5, 0.3681], ["N", 0.0, 0.8333, 0.3681], ["N", 1.0, 0.3333, 0.3681], ["H", 0.3333, 1.0, 0.346], ["H", 0.1667, 0.1667, 0.346], ["H", 0.3333, 0.5, 0.346], ["H", 0.5, 0.8333, 0.346], ["H", 0.6667, 0.6667, 0.346], ["H", 0.6667, 0.1667, 0.346], ["H", 0.8333, 0.5, 0.346], ["H", 0.0, 0.8333, 0.346], ["H", 1.0, 0.3333, 0.346], ["Ga", 0.002, 0.4975, 0.0023], ["Ga", 0.1631, 0.8331, 0.0002], ["Ga", 0.9958, 0.9955, 0.9969], ["Ga", 0.1696, 0.3288, 0.9997], ["Ga", 0.3324, 0.6685, 0.0007], ["Ga", 0.3305, 0.1652, 0.0001], ["Ga", 0.4971, 0.4959, 0.0006], ["Ga", 0.6623, 0.8284, 0.0004], ["Ga", 0.4969, 0.0063, 0.0006], ["Ga", 0.6649, 0.3316, 0.003], ["Ga", 0.8354, 0.6622, 0.0021], ["Ga", 0.8266, 0.1593, 0.9979], ["N", 0.1666, 0.6662, 0.0147], ["N", 0.329, 0.9987, 0.0142], ["N", 0.1624, 0.1596, 0.014], ["N", 0.3336, 0.5018, 0.0137], ["N", 0.4991, 0.8371, 0.0132], ["N", 0.4982, 0.3323, 0.015], ["N", 0.6662, 0.6628, 0.0139], ["N", 0.8292, 0.9955, 0.0129], ["N", 0.668, 0.1663, 0.0149], ["N", 0.835, 0.4968, 0.0154], ["N", 0.9968, 0.8319, 0.014], ["N", 0.9984, 0.3265, 0.0123], ["Ga", 0.167, 0.6672, 0.0565], ["Ga", 0.3327, 0.0001, 0.0561], ["Ga", 0.1657, 0.1648, 0.0557], ["Ga", 0.3332, 0.5001, 0.056], ["Ga", 0.5001, 0.8344, 0.0558], ["Ga", 0.4993, 0.3331, 0.0566], ["Ga", 0.6665, 0.6661, 0.0562], ["Ga", 0.8336, 0.9998, 0.0552], ["Ga", 0.6675, 0.1663, 0.0564], ["Ga", 0.8336, 0.4998, 0.057], ["Ga", 1.0, 0.8344, 0.0559], ["Ga", 0.9995, 0.3313, 0.0554], ["N", 0.0, 0.5, 0.07], ["N", 0.1667, 0.8333, 0.07], ["N", 0.0, 0.0, 0.07], ["N", 0.1667, 0.3333, 0.07], ["N", 0.3333, 0.6667, 0.07], ["N", 0.3333, 0.1667, 0.07], ["N", 0.5, 0.5, 0.07], ["N", 0.6667, 0.8333, 0.07], ["N", 0.5, 0.0, 0.07], ["N", 0.6667, 0.3333, 0.07], ["N", 0.8333, 0.6667, 0.07], ["N", 0.8333, 0.1667, 0.07], ["Ga", 0.0, 0.5, 0.1123], ["Ga", 0.1667, 0.8333, 0.1123], ["Ga", 0.0, 0.0, 0.1123], ["Ga", 0.1667, 0.3333, 0.1123], ["Ga", 0.3333, 0.6667, 0.1123], ["Ga", 0.3333, 0.1667, 0.1123], ["Ga", 0.5, 0.5, 0.1123], ["Ga", 0.6667, 0.8333, 0.1123], ["Ga", 0.5, 0.0, 0.1123], ["Ga", 0.6667, 0.3333, 0.1123], ["Ga", 0.8333, 0.6667, 0.1123], ["Ga", 0.8333, 0.1667, 0.1123], ["N", 0.1667, 0.6667, 0.1261], ["N", 0.3333, 1.0, 0.1261], ["N", 0.1667, 0.1667, 0.1261], ["N", 0.3333, 0.5, 0.1261], ["N", 0.5, 0.8333, 0.1261], ["N", 0.5, 0.3333, 0.1261], ["N", 0.6667, 0.6667, 0.1261], ["N", 0.8333, 1.0, 0.1261], ["N", 0.6667, 0.1667, 0.1261], ["N", 0.8333, 0.5, 0.1261], ["N", 0.0, 0.8333, 0.1261], ["N", 1.0, 0.3333, 0.1261], ["Ga", 0.1667, 0.6667, 0.1684], ["Ga", 0.3333, 1.0, 0.1684], ["Ga", 0.1667, 0.1667, 0.1684], ["Ga", 0.3333, 0.5, 0.1684], ["Ga", 0.5, 0.8333, 0.1684], ["Ga", 0.5, 0.3333, 0.1684], ["Ga", 0.6667, 0.6667, 0.1684], ["Ga", 0.8333, 1.0, 0.1684], ["Ga", 0.6667, 0.1667, 0.1684], ["Ga", 0.8333, 0.5, 0.1684], ["Ga", 0.0, 0.8333, 0.1684], ["Ga", 1.0, 0.3333, 0.1684], ["N", 0.0, 0.5, 0.1822], ["N", 0.1667, 0.8333, 0.1822], ["N", 0.0, 0.0, 0.1822], ["N", 0.1667, 0.3333, 0.1822], ["N", 0.3333, 0.6667, 0.1822], ["N", 0.3333, 0.1667, 0.1822], ["N", 0.5, 0.5, 0.1822], ["N", 0.6667, 0.8333, 0.1822], ["N", 0.5, 0.0, 0.1822], ["N", 0.6667, 0.3333, 0.1822], ["N", 0.8333, 0.6667, 0.1822], ["N", 0.8333, 0.1667, 0.1822], ["Ga", 0.0, 0.5, 0.2245], ["Ga", 0.1667, 0.8333, 0.2245], ["Ga", 0.0, 0.0, 0.2245], ["Ga", 0.1667, 0.3333, 0.2245], ["Ga", 0.3333, 0.6667, 0.2245], ["Ga", 0.3333, 0.1667, 0.2245], ["Ga", 0.5, 0.5, 0.2245], ["Ga", 0.6667, 0.8333, 0.2245], ["Ga", 0.5, 0.0, 0.2245], ["Ga", 0.6667, 0.3333, 0.2245], ["Ga", 0.8333, 0.6667, 0.2245], ["Ga", 0.8333, 0.1667, 0.2245], ["N", 0.1667, 0.6667, 0.2384], ["N", 0.3333, 1.0, 0.2384], ["N", 0.1667, 0.1667, 0.2384], ["N", 0.3333, 0.5, 0.2384], ["N", 0.5, 0.8333, 0.2384], ["N", 0.5, 0.3333, 0.2384], ["N", 0.6667, 0.6667, 0.2384], ["N", 0.8333, 1.0, 0.2384], ["N", 0.6667, 0.1667, 0.2384], ["N", 0.8333, 0.5, 0.2384], ["N", 0.0, 0.8333, 0.2384], ["N", 1.0, 0.3333, 0.2384], ["H", 0.3333, 1.0, 0.2604], ["H", 0.1667, 0.1667, 0.2604], ["H", 0.3333, 0.5, 0.2604], ["H", 0.5, 0.8333, 0.2604], ["H", 0.6667, 0.6667, 0.2604], ["H", 0.6667, 0.1667, 0.2604], ["H", 0.8333, 0.5, 0.2604], ["H", 0.0, 0.8333, 0.2604], ["H", 1.0, 0.3333, 0.2604], ["Al", 0.8465, 0.829, 0.6604], ["O", 0.5317, 0.9476, 0.8088], ["O", 0.0929, 0.044, 0.9013], ["O", 0.1263, 0.9787, 0.7411], ["La", 0.4895, 0.6778, 0.6734], ["O", 0.0975, 0.1391, 0.7869], ["O", 0.4749, 0.1271, 0.776], ["O", 0.8026, 0.1329, 0.9578], ["O", 0.5105, 0.0592, 0.9623], ["O", 0.4241, 0.6444, 0.9084], ["La", 0.0179, 0.1753, 0.9268], ["Al", 0.1624, 0.689, 0.6572], ["O", 0.9201, 0.6995, 0.8739], ["O", 0.1309, 0.6844, 0.911], ["Al", 0.6409, 0.0631, 0.9395], ["O", 0.2254, 0.5166, 0.8639], ["Al", 0.1742, 0.8789, 0.7616], ["O", 0.4783, 0.297, 0.7271], ["Al", 0.4764, 0.4484, 0.7186], ["O", 0.6163, 0.7665, 0.9618], ["O", 0.1736, 0.8446, 0.6446], ["O", 0.8418, 0.4083, 0.7793], ["O", 0.5093, 0.7272, 0.8405], ["Al", 0.4396, 0.9406, 0.7739], ["O", 0.1206, 0.9877, 0.8345], ["Al", 0.6653, 0.6443, 0.9482], ["O", 0.1678, 0.2964, 0.6463], ["O", 0.0578, 0.6982, 0.7541], ["O", 0.2594, 0.905, 0.7939], ["O", 0.678, 0.3433, 0.963], ["Al", 0.3678, 0.6167, 0.7483], ["O", 0.9005, 0.455, 0.7203], ["Al", 0.7581, 0.2669, 0.889], ["O", 0.63, 0.5902, 0.7028], ["La", 0.6211, 0.2081, 0.8199], ["Al", 0.8966, 0.5813, 0.769], ["O", 0.5979, 0.0101, 0.7503], ["O", 0.0961, 0.1253, 0.6958], ["O", 0.1608, 0.2571, 0.8437], ["Al", 0.4973, 0.562, 0.8357], ["O", 0.9795, 0.2875, 0.7568], ["O", 0.4663, 0.4884, 0.6424], ["O", 0.7561, 0.8604, 0.7398], ["Al", 0.3563, 0.3389, 0.9418], ["O", 0.4115, 0.4862, 0.75], ["O", 0.4731, 0.7363, 0.7205], ["Al", 0.2068, 0.4263, 0.8306], ["O", 0.8978, 0.0262, 0.8403], ["O", 0.8446, 0.2161, 0.8167], ["O", 0.8616, 0.1633, 0.6482], ["Al", 0.5449, 0.1987, 0.6601], ["O", 0.6254, 0.1785, 0.9158], ["Al", 0.337, 0.3412, 0.6606], ["O", 0.3216, 0.689, 0.9602], ["O", 0.2342, 0.8043, 0.8524], ["Al", 0.1599, 0.6725, 0.9468], ["O", 0.8113, 0.6244, 0.9616], ["La", 0.9781, 0.0751, 0.7426], ["La", 0.2916, 0.1887, 0.8748], ["Al", 0.0654, 0.1071, 0.8234], ["O", 0.4049, 0.7381, 0.7761], ["O", 0.6612, 0.5747, 0.8354], ["O", 0.1323, 0.7127, 0.6932], ["O", 0.8771, 0.6633, 0.8002], ["Al", 0.4768, 0.7489, 0.938], ["O", 0.6455, 0.7215, 0.795], ["Al", 0.5234, 0.2184, 0.9421], ["O", 0.6703, 0.0887, 0.8633], ["O", 0.8324, 0.4391, 0.9114], ["O", 0.1895, 0.5447, 0.7324], ["O", 0.667, 0.3558, 0.6434], ["Al", 0.3293, 0.495, 0.8892], ["O", 0.7634, 0.6026, 0.7517], ["Al", 0.7689, 0.1469, 0.6815], ["La", 0.1623, 0.9651, 0.6901], ["La", 0.0453, 0.5796, 0.8664], ["O", 0.9863, 0.9962, 0.648], ["O", 0.3991, 0.0918, 0.8452], ["O", 0.3065, 0.6735, 0.6458], ["La", 0.8678, 0.7993, 0.8371], ["O", 0.5167, 0.0423, 0.6461], ["O", 0.8916, 0.8005, 0.6961], ["Al", 0.019, 0.1749, 0.6678], ["O", 0.3673, 0.1988, 0.9613], ["Al", 0.8349, 0.4761, 0.9475], ["O", 0.7351, 0.6927, 0.9145], ["O", 0.8468, 0.6862, 0.644], ["Al", 0.1757, 0.6967, 0.7283], ["O", 0.3735, 0.1982, 0.6525], ["O", 0.0028, 0.5181, 0.9618], ["O", 0.7001, 0.9814, 0.6955], ["Al", 0.5338, 0.7884, 0.8035], ["O", 0.2002, 0.3189, 0.9616], ["La", 0.3626, 0.279, 0.7771], ["O", 0.7405, 0.3603, 0.8598], ["O", 0.6635, 0.2239, 0.6893], ["Al", 0.8422, 0.1428, 0.8507], ["Al", 0.0125, 0.3883, 0.7254], ["O", 0.305, 0.868, 0.7403], ["O", 0.9499, 0.2519, 0.6974], ["Al", 0.6258, 0.9004, 0.7283], ["Al", 0.2517, 0.9402, 0.8303], ["O", 0.5857, 0.4014, 0.7907], ["La", 0.6725, 0.5019, 0.8836], ["O", 0.4397, 0.4581, 0.8679], ["O", 0.9098, 0.2458, 0.8842], ["O", 0.9795, 0.9826, 0.9579], ["La", 0.8296, 0.5178, 0.679], ["O", 0.5031, 0.4941, 0.9594], ["O", 0.1455, 0.8113, 0.9613], ["O", 0.0913, 0.4592, 0.8121], ["O", 0.361, 0.464, 0.8118], ["O", 0.4742, 0.3085, 0.916], ["Al", 0.7636, 0.7183, 0.7252], ["Al", 0.6876, 0.586, 0.7927], ["La", 0.6508, 0.2546, 0.743], ["O", 0.0089, 0.5355, 0.646], ["O", 0.3531, 0.4253, 0.6926], ["O", 0.2553, 0.3425, 0.9104], ["La", 0.4629, 0.8724, 0.8689], ["Al", 0.9506, 0.3436, 0.7914], ["O", 0.5579, 0.9088, 0.9207], ["La", 0.9981, 0.8256, 0.9206], ["O", 0.6924, 0.8173, 0.646]]}, "definitions": "The barrier for holes is the channel's valence edge less the insulator's, and that for electrons is the insulator's conduction edge less the channel's. By our own rule, the glass's valence edge passes over one filled level for every 20 anions, which in oxides usually puts it 0.2 to 0.7 eV under the highest, and with nitrogen can put it further. Its conduction edge passes over up to as many empty levels that are spread over fewer than ten atoms.", "run_times": ["r²SCAN and HSE06 on the channel's crystal (4 atoms): 11 s on 16 vCPUs (Intel Xeon).", "melt, quench and vibrations of the glass with PET-MAD, 6 runs (110 atoms): 1,191 to 2,491 s each on 4 vCPUs (AMD EPYC, Intel Xeon).", "r²SCAN relaxation of the glass in the DFT code, 6 runs (110 atoms): 117 to 290 s each on 16 vCPUs (AMD EPYC).", "levels of the glass in the DFT code, once with HSE06 and twice with dielectric-dependent PBE0, 6 runs (110 atoms): 220 to 383 s each on 16 vCPUs (AMD EPYC, Intel Xeon).", "melt and quench of the insulator on the channel with PET-MAD, 10 runs (292 atoms): 901 to 1,461 s each on 16 vCPUs (AMD EPYC, Intel Xeon).", "r²SCAN relaxation of the stack in the DFT code, 10 runs (382 atoms): 425 to 1,135 s each on 16 vCPUs (AMD EPYC, Intel Xeon)."]}